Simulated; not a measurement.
{"formula": "Zr5Pd9P7", "space_group": "Amm2", "property": "plasma frequency and Fermi velocity", "method": {"name": "r²SCAN", "program": "The DFT code and BoltzTraP2 26.3.1", "known_error": "In our tests on 28 metals, its plasma frequencies missed the measured ones by 13% in the median and were mostly too high, most of all in the magnets Fe and FeSn, at 1.7 and 2.6 times the measured."}, "notes": ["BoltzTraP2 interpolated the bands from 792 irreducible k-points. The sums over the Fermi surface are at 300 K, without spin–orbit coupling. The plasma frequency is Drude's, unscreened. All electrons are taken to have one mean free path λ, which isn't calculated. Correlations that make electrons heavier are left out."], "values": {"plasma_frequency_eV": 1.44, "rms_fermi_velocity_1e5_m_per_s": 2.08, "resistivity_times_mean_free_path_1e-16_ohm_m2": 55.1, "lowest_plasma_frequency_eV": 1.1, "highest_plasma_frequency_eV": 1.64, "resistivity_times_mean_free_path_along_best_axis_1e-16_ohm_m2": 43.6, "resistivity_times_mean_free_path_along_worst_axis_1e-16_ohm_m2": 80.3}, "structure": {"cell": {"a": 3.829, "b": 26.478, "c": 6.519}, "sites": [["Zr", "2a", 0, 0, 0], ["Zr", "4d", 0, 0.0888, 0.384], ["Zr", "4e", 0.5, 0.2287, 0.7895], ["Pd", "2b", 0.5, 0, 0.3557], ["Pd", "4d", 0, 0.1393, 0.8316], ["Pd", "4d", 0, 0.1968, 0.459], ["Pd", "4e", 0.5, 0.0586, 0.7331], ["Pd", "4e", 0.5, 0.1581, 0.1754], ["P", "2a", 0, 0, 0.6012], ["P", "4d", 0, 0.214, 0.0758], ["P", "4e", 0.5, 0.0682, 0.0986], ["P", "4e", 0.5, 0.144, 0.5872]], "relaxed_in": "r²SCAN", "starting_structure": "a measured one from the Crystallography Open Database"}, "ground_state": {"method": "r²SCAN", "program": "dft", "energy_above_hull_meV_per_atom": 0, "magnetic_order": "none"}, "notes_on_the_results": {"notes": ["The plasma frequency is 1.64 eV along c, 1.52 along a and 1.10 along b, with a root mean square of 1.44.", "The resistivity times λ is 43.6 × 10⁻¹⁶ Ω m² along c, 52.5 along a and 80.3 along b, with a harmonic mean of 55.1."]}, "run_times": {"this_property": ["r²SCAN single point with band energies, 7 runs (21 atoms, 120 k-points): from 26 s (bands at 56 k-points) to 2.4 min (bands at 792 k-points) on 16 vCPUs (AMD EPYC), summing to 8.5 min.", "BoltzTraP2, band interpolation and Boltzmann transport, 4 runs (21 atoms, 7 bands): from 2 s (56 irreducible k-points) to 4 s (792 irreducible k-points) on 4 vCPUs (AMD EPYC), summing to 10 s.", "Together these used 2.3 vCPU-hours."]}}